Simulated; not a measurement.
{"formula": "ScNi5", "space_group": "Cmmm", "property": "optical response and colour of a metal", "method": {"name": "r²SCAN", "program": "dft", "known_error": "In our tests on 21 metals, its reflectance near 633 nm missed the measured one by 4 percentage points in the median, but by 19 to 28 in copper, TiN and AuAl₂, and in an earlier test by 38 in VN."}, "notes": ["The spectrum is that of independent particles, without local fields or spin–orbit coupling. The free electrons' damping isn't calculated, but taken as 0.1 eV. The transitions between bands are smeared by 0.1 eV, and their lifetimes, which would smooth peaks and dips, are left out.", "A reflectance is a flat surface's at normal incidence, and the colour is that of its mirror reflection in daylight. They and ε are means over polarisations. The film is free-standing and has that mean ε, and the sunlight is AM1.5G. The sphere is far smaller than the wavelength, and a value for a range is a mean over photon energy.", "These are the figures of the magnetic order that is given, and can change much with that order. The plasma energy and colour can be far off if the moments are false.", "The lowest plasmon is taken as the first energy at which ε₁ rises through zero with an ε₂ under 2, or under 5 if that zero is sharp. The strongest peak of energy loss can lie far higher. Over 8 eV ε₁ often grazes zero, so the plasmon can be many eV wide, and another zero could have counted. Its energy hasn't been tested against measurement.", "The remaining notes are on the crystal's structure and ground state.", "r²SCAN can give a metal moments that are too large, or that the real one lacks, and can choose the wrong order."], "caution": "The crystal's structure or ground state is in some doubt; see the notes after the results.", "values": {"unscreened_plasma_energy_of_free_electrons_eV": 3.87, "least_unscreened_plasma_energy_over_polarisations_eV": 3.19, "polarisation_of_plasmon_and_onset": "along c", "lowest_plasmon_eV": 12.1, "interband_onset_eV": null, "reflectance_percent": {"450 nm": 53, "550 nm": 58, "633 nm": 61, "650 nm": 61}, "permittivity_at_633_nm": {"ε1": -4.6, "ε2": 25}, "interband_ε2": {"0.5 eV": 76, "0.75 eV": 49, "1 eV": 44, "1.25 eV": 39, "1.5 eV": 31, "2 eV": 24, "3 eV": 17, "5 eV": 9.4}, "plasmonic_quality_−ε1/ε2_at_633_nm": 0.19, "colour_CIELAB": {"L*": 81, "a*": 1, "b*": 4, "C*": 4}, "sunlight_absorbed_by_an_opaque_piece_percent": 38, "daylight_through_a_10_nm_film_percent": 21, "width_of_hyperbolic_range_eV": 0.0, "absorption_of_a_small_sphere_in_water_um2_per_um3": {"400 to 700 nm": 14, "700 to 1350 nm": 4.1}, "mean_interband_ε2_from_800_to_2500_nm": 45}, "structure": {"cell": {"a": 3.612, "b": 10.843, "c": 3.617}, "sites": [["Sc", "2a", 0, 0, 0], ["Ni", "2c", 0.5, 0, 0.5], ["Ni", "4i", 0, 0.3281, 0], ["Ni", "4j", 0, 0.176, 0.5]], "relaxed_in": "r²SCAN", "starting_structure": "a calculated one from the Alexandria database"}, "ground_state": {"method": "r²SCAN", "program": "dft", "energy_above_hull_meV_per_atom": 71, "magnetic_order": "ferromagnetic"}, "notes_on_the_results": {"notes": ["The free electrons' plasma energy is 3.87 eV (4.1 along a, 3.2 along b and 4.3 along c). The plasmon is given for light polarised along c, where the crystal conducts best. That polarisation's ε₁ first rises through zero at 9.07 eV, but with an ε₂ of 2.3 that is too damped to count as a plasmon. With such a loss a zero counts only if its width is under a fifth of its energy, and this one's width is more than that energy. The lowest zero that is sharp, or has little loss, is the plasmon at 12.10 eV.", "For light polarised along c, the ε₂ of the transitions between bands is already over 1 at 0.3 eV, the lowest energy that is looked at, so no onset is given. A clear window, in which it stays under 1 just above the plasmon, is looked for only where the plasmon lies under 5 eV.", "The absorption of a small sphere of it in water has no strong, clear peak between 0.5 and 5 eV, but rises to 56 μm² per μm³ by 5 eV. The sphere's plasmon needs ε₁ near −3.5 and a small ε₂.", "From 0.51 eV to 1.26 eV, ε₁ is negative for one polarisation and positive for another, and that is the widest of several such stretches. But to count as hyperbolic it has to be larger in size than ε₂ in both, and no such range is 0.05 eV wide. Within that stretch it comes nearest at 0.74 eV, where ε is −15 + 52i along a, 11 + 60i along b and −31 + 47i along c.", "The remaining notes are on the crystal's structure and ground state.", "Another structure of this formula, a measured one (COD 1523295) in space group P6/mmm, lies 58 meV per atom below the crystal."]}, "run_times": {"this_property": ["r²SCAN single point with independent-particle optics (6 atoms, 1,200 k-points, 600-point k-mesh for the optics, 107 bands, k·p interpolation between the k-points, spin-polarised): 6.4 min on 4 vCPUs (Intel Xeon)."]}}